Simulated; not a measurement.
{"formula": "Ag5(BF4)F4", "space_group": "I-4", "property": "spin–orbit splittings at the band edges", "method": {"name": "r²SCAN with spin–orbit coupling", "program": "dft", "known_error": "In our tests on 11 semiconductors with no atom heavier than tellurium, r²SCAN's split-off energies were typically 5% under the measured ones (in Carrier and Wei, arXiv:cond-mat/0403409), while its gaps are usually too narrow, and its spin splittings have had only one test against measurement (Sakano et al., arXiv:1205.3005)."}, "notes": ["The bands, and so the gap, were made self-consistent with spin–orbit coupling, with no atom moved.", "Coordinates of k are in the reciprocal axes of the conventional cell.", "The remaining notes are on the crystal's structure and ground state.", "r²SCAN puts Cu's and Ag's filled d levels too high, so such a compound's gap is typically 1 to 2 eV too narrow, and can close."], "caution": "Some of these results are doubtful; see the notes after them.", "structure": {"cell": {"a": 6.913, "c": 8.587}, "sites": [["Ag", "2a", 0, 0, 0], ["Ag", "8g", 0.1287, 0.2877, 0.608], ["B", "2c", 0, 0.5, 0.25], ["F", "8g", 0.0031, 0.6673, 0.3414], ["F", "8g", 0.1268, 0.2832, 0.8854]], "relaxed_in": "r²SCAN", "starting_structure": "a calculated one from the Alexandria database"}, "values": {"r²SCAN_gap_without_the_coupling_eV": 1.11, "r²SCAN_gap_with_the_coupling_eV": 1.03, "valence_top_at": "near k = (0.29, 0.5, 0)", "conduction_bottom_at": "Γ", "valence_spin_splitting_meV": 80, "valence_spin_splitting_coefficient_α_eV_Å": 0.26, "conduction_spin_splitting_meV": 0, "conduction_spin_splitting_coefficient_α_eV_Å": "under 0.05"}, "ground_state": {"method": "r²SCAN", "program": "dft", "energy_above_hull_meV_per_atom": 88, "magnetic_order": "none"}, "notes_on_the_results": {"notes": ["r²SCAN's gap with the coupling, 1.03 eV, is well under HSE06's with spin–orbit coupling, 2.44, which can make the spin splittings many times too large.", "Without the coupling, neither edge is a threefold level that lies clear of the other bands, so no split-off energy is given.", "Spins at the valence edge: the band's two branches lie 80 meV apart. The edge lies 0.189 Å⁻¹ from the zone-boundary point k = (0.5, 0.5, 0), where time reversal makes them meet, and 25 meV higher than the band there. Near that point they part by 2αk, with a linear coefficient α of 0.26 eV Å roughly along [3 −1 0] and 0.05 across it. The spins keep mostly to one axis, roughly along [0 1 0]. Their component along it makes up 94% of their squared length, with each direction of k weighted by its splitting squared. The points that are equivalent to it, or nearly, have other axes, and over them all the share is 48%. Rashba's pattern makes up 57% of the spins' squared length, with the same weights.", "Spins at the conduction edge: the band's two branches lie within 1 meV of each other. Near Γ they have no splitting that is linear in k, or one with a coefficient under 0.05 eV Å. The fit gives about 0.009, which is too small to be resolved here."]}, "run_times": {"this_property": ["r²SCAN+SOC single point with band energies (14 atoms, 4×4×4 k-mesh, with a search for the band edges over many further k-points): 29 s on 16 vCPUs (AMD EPYC)."]}}